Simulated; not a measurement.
{"formula": "BaEr2ZnO5", "space_group": "Pnma", "property": "relaxed structure and ground state", "method": {"name": "PBE0", "program": "our DFT code", "in_general": "The crystal is relaxed with density functional theory in our DFT code, a plane-wave PAW code, using PBE0, a hybrid functional with a quarter of exact exchange, with spin. DFT starts from a learned potential's guess (PET-MAD or PET-OMat) where that lies near the starting structure, and from the starting structure too where the guess goes far. A few collinear magnetic orders are tried wherever a moment survives, and the relaxation keeps the starting symmetry unless such an order lowers it. All this is at 0 K, for perfectly ordered crystals, without zero-point energy, spin–orbit coupling, a Hubbard U or long-range dispersion forces. Here r²SCAN relaxes each crystal first and searches its magnetic orders. PBE0 then relaxes it again on a coarser k-mesh, and its energy is corrected to the usual mesh by the change that r²SCAN shows between the two. In HSE06, where we tested it, that leaves an error of about 2 meV per atom in an insulator, and up to 20 in a metal. Where both functionals give a crystal no moments and a gap of over 0.15 eV, and r²SCAN shows that the coarser mesh displaces its structure, that is corrected in the same way.", "caveats": ["Holding 4f in the core can leave false steps in formation energy against La and Lu, which keep it in the valence. We haven't measured them in PBE0. A frozen 4f shell overstates the lanthanides' contraction. In our r²SCAN tests against measured cells, insulators' volumes were typically 2% too large with Pr or Nd and 1 to 2% too small with Dy to Tm, against 0.5% too large with Y, La or Lu.", "Our PAW files hold the 4f electrons of Er in the core, as those of a trivalent ion, so its 4f moments and levels are left out unless a method treats that shell by name."]}, "notes": ["Er is calculated as trivalent, with its 4f electrons held in the core, so their moment and levels are left out. Its PAW file is pslibrary's, regenerated by Quantum ESPRESSO 7.5's atomic code with an added f projector that was set by agreement with VASP.", "Holding 4f in the core can leave false steps in formation energy against La and Lu, which keep it in the valence. We haven't measured them in PBE0. A frozen 4f shell overstates the lanthanides' contraction. In our r²SCAN tests against measured cells, insulators' volumes were typically 2% too large with Pr or Nd and 1 to 2% too small with Dy to Tm, against 0.5% too large with Y, La or Lu."], "structure": {"cell": {"a": 12.219, "b": 5.657, "c": 7.015}, "sites": [["Ba", "4c", 0.1012, 0.25, 0.0777], ["Er", "4c", 0.2081, 0.25, 0.62], ["Er", "4c", 0.4258, 0.25, 0.9], ["Zn", "4c", 0.3498, 0.25, 0.3091], ["O", "4c", 0.399, 0.25, 0.5768], ["O", "8d", 0.0662, 0.5011, 0.6631], ["O", "8d", 0.2248, 0.0001, 0.3597]], "relaxed_in": "PBE0", "starting_structure": "a measured one from the Crystallography Open Database", "before_relaxation": {"space_group": "Pnma", "cell": {"a": 12.298, "b": 5.694, "c": 7.045}, "sites": [["Ba", "4c", 0.1011, 0.25, 0.0761], ["Er", "4c", 0.2076, 0.25, 0.6205], ["Er", "4c", 0.4256, 0.25, 0.9001], ["Zn", "4c", 0.3507, 0.25, 0.3073], ["O", "4c", 0.4003, 0.25, 0.5776], ["O", "8d", 0.0688, 0.505, 0.6744], ["O", "8d", 0.225, 0.003, 0.3607]]}}, "values": {"volume_Å3_per_atom": 13.47, "density_g_per_cm3": 8.45, "band_gap_eV": 5.45, "least_direct_gap_eV": 5.45, "magnetic_order_without_4f_moments": "none"}, "measured": ["Measured at an unlisted temperature: a = 12.298 Å, b = 5.694 Å and c = 7.045 Å (Kaduk et al., Journal of Research of the National Institute of Standards and Technology, 1999; COD 1521352). The relaxed volume is 1.7% smaller. In the measured cell, the relaxed fractional coordinates put every atom within 0.09 Å of its measured place."], "notes_on_the_results": {"notes": ["Relaxed BaEr₂ZnO₅: space group Pnma, 36 atoms in the primitive cell, 13.47 Å³ per atom, 8.45 g/cm³", "Neighbours: Ba has 11 O at 2.70 to 3.26 Å and 1 Zn at 3.17 Å. Er1 and Er2 have 7 O at 2.26 to 2.35 Å and 1 Zn at 2.78 to 3.02 Å. Zn has 5 O (1 at 1.97, 2 at 2.02 and 2 at 2.11 Å) and 2 Er at 2.78 and 3.02 Å [ZnO₅ square pyramid]. O1 has 1 Zn at 1.97 Å, 2 Er at 2.29 and 2.35 Å and 3 Ba (1 at 2.70 and 2 at 2.83 Å). O2 and O3 have 1 Zn at 2.02 to 2.11 Å, 3 Er at 2.26 to 2.35 Å and 2 Ba at 2.86 to 3.26 Å. The shortest Er–Er distance is 3.31 Å, Ba–Er 3.47 Å and Ba–Ba 3.91 Å.", "Formation energy: −3.050 eV per atom, from bcc Ba (space group Im-3m), hcp Er (space group P6_3/mmc), hcp Zn (space group P6_3/mmc) and O₂ molecules.", "Magnetism: no moments. Er's 4f moment is left out, since its 4f electrons are held in the core.", "r²SCAN had relaxed the crystal to 13.45 Å³ per atom.", "Band gap (PBE0): 5.45 eV, direct, at Γ. On this structure r²SCAN's gap is 3.68 eV, and direct."]}, "run_times": {"this_calculation": ["The learned potential PET-OMat, first guess at the structure, which DFT may not use (36 atoms): 7 s on 4 vCPUs (Intel Xeon).", "Our DFT code, r²SCAN single point, 3 runs (36 atoms): from 14 s to 54 s (both of those: 80 k-points) on 16 vCPUs (AMD EPYC), summing to 88 s.", "Our DFT code, r²SCAN single point (36 atoms, 8 k-points): 10 s on 4 vCPUs (AMD EPYC).", "Our DFT code, r²SCAN relaxation (36 atoms, 24 k-points, 6 steps): 11 s on 16 vCPUs (AMD EPYC).", "Our DFT code, PBE0 relaxation (36 atoms, 8 k-points, 6 steps): 7.0 min on 16 vCPUs (AMD EPYC).", "Our DFT code, r²SCAN single point with band energies (36 atoms, 24 k-points, bands at 60 k-points): 23 s on 16 vCPUs (AMD EPYC).", "Our DFT code, r²SCAN single point with band energies (36 atoms, 24 k-points, bands at 4 k-points): 22 s on 4 vCPUs (Intel Xeon).", "Our DFT code, PBE0 single point with band energies (36 atoms, 18 k-points, bands at 1 k-point): 4.0 min on 16 vCPUs (AMD EPYC).", "Together these used 3.5 vCPU-hours."]}}